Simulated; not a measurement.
{"formula": "C4H4ClN3", "space_group": "P2_1/c", "property": "refractive index and optical absorption", "method": {"name": "r²SCAN+rVV10 by independent particles, moved to HSE06's gap, without excitons, local fields, phonons or spin–orbit coupling", "program": "dft", "known_error": "In our tests on three crystals of molecules or rare-gas atoms the refractive index was 6 to 9% too high, partly because their relaxed cells are denser than the measured ones."}, "notes": ["Local fields, which are strong in a molecule or a molecular ion, would lower the index most along its bonds, and can halve the birefringence.", "The onsets rest on HSE06's gap, which is too narrow in such crystals, and leave out excitons, which lower a real edge and so take back much of that error, or reverse it. In our two tests, that gap lay 0.3 and 0.4 eV above the measured edge of absorption.", "Coordinates of k are in the reciprocal axes of the conventional cell.", "The remaining notes are on the crystal's structure and ground state.", "In a crystal of molecules, the gap in r²SCAN+rVV10 was typically 35 to 45% narrower than by G₀W₀ in our tests."], "caution": "The crystal's structure or ground state is in some doubt; see the notes after the results.", "structure": {"cell": {"a": 3.675, "b": 11.541, "c": 12.757, "beta": 99.75}, "sites": [["C", "4e", 0.0359, 0.1848, 0.1081], ["C", "4e", 0.0694, 0.2202, 0.008], ["C", "4e", 0.2332, 0.1702, 0.4975], ["C", "4e", 0.2966, 0.1511, 0.6766], ["H", "4e", -0.0273, 0.1679, 0.9385], ["H", "4e", 0.0872, 0.6019, 0.3783], ["H", "4e", 0.2172, 0.1734, 0.3361], ["H", "4e", 0.4108, 0.0482, 0.4044], ["N", "4e", 0.1505, 0.251, 0.6967], ["N", "4e", 0.284, 0.1269, 0.4049], ["N", "4e", 0.3472, 0.1056, 0.5861], ["Cl", "4e", 0.4519, 0.0641, 0.788]], "relaxed_in": "r²SCAN+rVV10", "starting_structure": "a measured one from the Crystallography Open Database"}, "values": {"refractive_index_at_long_wavelengths": 1.77, "electronic_permittivity": 3.13, "refractive_index_at_589_nm": 1.81, "refractive_index_at_589_nm_by_polarisation": {"perpendicular to the bc plane": 1.58, "along b": 1.8, "along c": 2.03}, "birefringence_at_long_wavelengths": 0.407, "birefringence_at_589_nm": 0.456, "abbe_number": 24, "onset_of_direct_absorption_at_1_per_μm_eV": 4.7, "onset_above_band_gap_eV": 0.09, "onset_of_direct_absorption_at_10_per_μm_eV": 4.75, "direct_absorption_at_589_nm_per_μm": 0, "efficiency_of_an_ideal_solar_cell_0.5_μm_thick_by_direct_absorption_percent": 0.0}, "ground_state": {"method": "r²SCAN+rVV10", "program": "dft", "energy_above_hull_meV_per_atom": 247, "magnetic_order": "none"}, "notes_on_the_results": {"notes": ["Every transition is moved up by 0.87 eV, which makes the least direct gap 4.70 eV, as in HSE06. The band gap in HSE06 is 4.61 eV, and without phonons nothing is absorbed between the two.", "The transition across r²SCAN+rVV10's least direct gap, at a point near k = (0.05, 0, 0), is weak: its Kane energy 2|p|²/m is 0.79 eV, as a mean over polarisations. That is summed over the 2 transitions within about 0.03 eV of the lowest. The first transition at that point whose mean Kane energy is 1 eV or more lies 0.21 eV higher. But absorption is strong just above that gap, so the transition across the least direct gap doesn't describe the edge.", "Some polarisation reaches 1 per μm at 4.70 eV, and at 4.83 eV all of them do, a spread of 0.12 eV. The first polarisation lies at 8° from c and the last along b, 90° apart.", "Up to 12 eV, the mean ε₂, smoothed by 0.1 eV, has peaks of 5.6 at 5.5 eV, 3.5 at 6.7 eV, 2.8 at 7.7 eV and 0.95 at 8.8 eV.", "The remaining notes are on the crystal's structure and ground state.", "Its volume ends 6% smaller than in the measured structure from which it began. The calculation leaves out thermal and zero-point expansion.", "Learned potentials relaxed some other structures of this formula and put them higher, and DFT didn't calculate them, so one may still be lower."]}, "run_times": {"this_property": ["HSE06 single point with band energies (48 atoms, 12 k-points, bands at 8 k-points): 42 s on 16 vCPUs (Intel Xeon).", "r²SCAN+rVV10 single point with independent-particle optics (48 atoms, 32 k-points, 208 bands, k·p interpolation between the k-points): 32 s on 16 vCPUs (Intel Xeon).", "r²SCAN+rVV10 single point with independent-particle optics (48 atoms, 32 k-points, 1 k-point for the optics, 76 empty bands): 21 s on 16 vCPUs (AMD EPYC).", "Together these used 25 vCPU-minutes."]}}